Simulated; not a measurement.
{"formula": "MgNi2", "space_group": "P6_3/mmc", "property": "electric field gradients and quadrupole couplings", "method": {"name": "r²SCAN", "program": "our DFT code", "known_error": "In our tests on 74 crystals, none a known magnet or with a U, 83 quadrupole couplings lay typically 10% from the measured ones, but small ones can be far off, and in four salts with nearly degenerate d orbitals Fe's Mössbauer splittings were mostly 1.6 to 3 times too large."}, "notes": ["The gradients are for atoms at rest. Vzz is the tensor's principal value of largest size. A coupling is the size of eQVzz/h, for the isotope's tabulated quadrupole moment Q (Stone, IAEA, INDC(NDS)-0833, 2021). A site's number counts its element's sites in the structure's order.", "The gradients are those of the magnetic state, whose order, uneven filling of the orbitals or slight distortion can give a site a gradient or an asymmetry that the structure's symmetry forbids. Where it makes a site's atoms differ, the largest is given. An NQR line leaves out the hyperfine field of that order, which would split it.", "The remaining notes are on the crystal's structure and ground state.", "A crystal with this formula and space group has been made, but this one began from another, predicted structure, and needn't have the same arrangement of atoms."], "caution": "Some of these results are doubtful; see the notes after them.", "values": {"sites": {"Mg": {"Vzz_1e21_V_per_m2": -0.21, "asymmetry": 0.0, "Vzz_axis": "along c (towards a neighbouring Mg)", "isotope": "25Mg", "quadrupole_coupling_size_MHz": 1.02, "highest_NQR_line_MHz": 0.305}, "Ni1": {"Vzz_1e21_V_per_m2": -1.01, "asymmetry": 0.0, "isotope": "61Ni", "quadrupole_coupling_size_MHz": 3.97, "highest_NQR_line_MHz": 1.98}, "Ni2": {"Vzz_1e21_V_per_m2": -2.22, "asymmetry": 0.01, "isotope": "61Ni", "quadrupole_coupling_size_MHz": 8.71, "highest_NQR_line_MHz": 4.36}}}, "structure": {"cell": {"a": 4.778, "c": 7.788}, "sites": [["Mg", "4f", "1/3", "2/3", 0.0638], ["Ni", "2a", 0, 0, 0], ["Ni", "6h", 0.8306, 0.6612, 0.25]], "relaxed_in": "r²SCAN", "starting_structure": "a calculated one from the Alexandria database"}, "ground_state": {"method": "r²SCAN", "program": "our DFT code", "energy_above_hull_meV_per_atom": 0, "magnetic_order": "ferromagnetic", "kind_of_order_is_decided_in_this_method": false}, "notes_on_the_results": {"notes": ["At Mg, a coarser mesh of k-points changes the gradient by 5%.", "The gradient at Ni1 and Ni2 is less sure than the known error says. In our repeats of gradients over 0.3 × 10²¹ V/m² that passed our other checks, our DFT code's and VASP's sizes differed by over a quarter at 17 of 48 sites of Ni and 12 of 44 of Ir, against 4% of all others.", "At Ni1 and Ni2, a coarser mesh of k-points may change the gradient by up to a quarter, or by 0.04 × 10²¹ V/m² where it is small.", "The remaining notes are on the crystal's structure and ground state.", "The magnetic order is undecided, since the lowest states are too close to rank with confidence. DFT often gives a metal weak moments that the real one lacks, so this one's may not be real."]}, "run_times": {"this_property": ["Our DFT code, r²SCAN single point with electric field gradients, 2 runs (12 atoms, spin-polarised): 25 s (1,352 k-points) and 37 s (847 k-points) on 16 vCPUs."]}}